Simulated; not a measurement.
{"formula": "ZnMoO4", "space_group": "P-1", "property": "lattice thermal conductivity", "of": {"temperature_K": 600}, "method": {"name": "the phonons' Boltzmann equation with three-phonon, four-phonon and isotope scattering, and wave-like tunnelling between branches, on forces from r²SCAN", "program": "The DFT code, phono3py 4.13 and FourPhonon 1.3, with our own scripts for the force constants", "known_error": "In our tests near 300 K, some in PBEsol, crystals that were too anharmonic for this method or had imaginary modes came out at 0.3 to 4 times the measured value."}, "notes": ["An element's sites are numbered in the order in which the structure lists them.", "Wavevectors q are in the reciprocal axes of the conventional cell.", "The remaining notes are on the crystal's structure and ground state.", "In a wide-gap oxide of Ti, V, Nb, Ta, Mo or W, the gap in r²SCAN is typically 0 to 15% below the measured edge of absorption, by our tests."], "caution": "Some of these results are doubtful; see the notes after them.", "structure": {"cell": {"a": 6.955, "b": 8.341, "c": 9.695, "alpha": 96.59, "beta": 107.03, "gamma": 101.72}, "sites": [["Zn", "2i", 0.0321, 0.1144, 0.2875], ["Zn", "2i", 0.2537, 0.6951, 0.91], ["Zn", "2i", 0.4661, 0.3054, 0.512], ["Mo", "2i", 0.0224, 0.2962, 0.625], ["Mo", "2i", 0.3003, 0.3969, 0.1602], ["Mo", "2i", 0.4944, 0.0111, 0.2434], ["O", "2i", 0.0221, 0.123, 0.7143], ["O", "2i", 0.0486, 0.268, 0.143], ["O", "2i", 0.1424, 0.272, 0.4837], ["O", "2i", 0.1519, 0.4805, 0.753], ["O", "2i", 0.235, 0.7011, 0.4613], ["O", "2i", 0.2545, 0.5618, 0.0725], ["O", "2i", 0.2642, 0.8668, 0.7625], ["O", "2i", 0.3398, 0.9048, 0.07], ["O", "2i", 0.3506, 0.1374, 0.3179], ["O", "2i", 0.441, 0.2892, 0.0768], ["O", "2i", 0.4466, 0.4776, 0.3501], ["O", "2i", 0.4498, 0.1345, 0.6462]], "relaxed_in": "r²SCAN", "starting_structure": "a measured one from the Crystallography Open Database"}, "values": {"conductivity_W_per_m_K": null}, "ground_state": {"method": "r²SCAN", "program": "dft", "energy_above_hull_meV_per_atom": 0, "magnetic_order": "none"}, "notes_on_the_results": {"notes": ["The conductivity isn't settled, since at 600 K the calculated widths of its phonons are on average 13.7% of their frequencies, and we trust this perturbation theory only up to 8%. Without four-phonon scattering, whose calculated rates are unsure once they are so high, the mean width would be 7.2%. The fitted force constants give no imaginary phonon.", "The solution itself came to 1.00 W/(m K), as a mean over directions. That and the figures below may be far off, and count as no values. In our tests, crystals that were too anharmonic mostly came out at 0.4 to 0.9 times their measured conductivities, but CuI at 4 times. The force constants were fitted to the forces in 142 randomly displaced supercells, with Born charges found by perturbation theory with r²SCAN.", "By direction, the solution came to 1.02 W/(m K) along a, 1.04 along b and 0.94 along c.", "The heat capacity is 2.63 MJ/(m³ K). In displacements as large as classical thermal motion's, the cubic forces are 20% of the harmonic ones. The strongest bonds set that figure, which says little of a loosely held atom. Over all the modes, most of which carry little heat, the phonons' widths are on average 13.7% of their frequencies, and would be 7.2% without four-phonon scattering. Four-phonon collisions make 35% of the scattering of those that carry the heat.", "Half of the heat is carried by phonons below 39 cm⁻¹, and nine tenths below 309, in a spectrum that reaches 999 and whose widest gap runs from 457 to 718. Half is carried by free paths of over 5.5 nm, in modes that hold 0.37% of the heat capacity. Half is carried by phonons that are faster than 2.3 km/s, and half by those that live longer than 2.1 ps. These medians follow whichever modes still carry the heat, so more scattering can raise them.", "By frequency, in steps of 100 cm⁻¹ from zero, the shares of the heat are 76, 9, 4, 3, 0, 0, 0 and 2%, with 4% above 800. By branch, counted from the lowest at each wavevector, the first 6 carry 28, 27, 15, 1, 1 and 1%, and the other 102 together 27%.", "These are the 8 modes with the largest shares of the heat on this mesh of 125 wavevectors, each with its number of equivalent wavevectors, its frequency, speed and lifetime, and their joint share: branch 3 at q = (0, 0, 1/5), ×2, 34 cm⁻¹, 4.4 km/s, 3.9 ps, 4.6%; branch 2 at q = (1/5, 0, 0), ×2, 27 cm⁻¹, 2.6 km/s, 7.4 ps, 4.2%; branch 3 at q = (0, 1/5, 0), ×2, 42 cm⁻¹, 4.5 km/s, 2.6 ps, 3.8%; branch 2 at q = (0, 1/5, 0), ×2, 22 cm⁻¹, 2.7 km/s, 7.3 ps, 3.7%; branch 1 at q = (0, 0, 1/5), ×2, 17 cm⁻¹, 2.3 km/s, 11 ps, 3.6%; branch 1 at q = (1/5, 0, −1/5), ×2, 25 cm⁻¹, 2.7 km/s, 4.8 ps, 2.9%; branch 2 at q = (0, 1/5, −1/5), ×2, 26 cm⁻¹, 2.5 km/s, 6.5 ps, 2.7%; branch 1 at q = (−1/5, 1/5, 1/5), ×2, 30 cm⁻¹, 2.2 km/s, 6.8 ps, 2.3%. The modes nearest Γ also stand for the longer waves that the mesh misses, so their shares, and those of the lowest frequencies, depend on the mesh. The four-phonon rates are sampled at random, so the lifetime and share of a mode that is scattered mostly that way can be far off.", "It would be 25% higher without four-phonon scattering, the same with one isotope of each element, and the same by relaxation times, which treat every collision as resisting the flow. Tunnelling between modes gives 69% of it, or 0.69 W/(m K), which is left out of the shares of the heat above. Our own correction for the longest sound waves, which phono3py's mesh samples poorly, gives 6% of the conductivity. In grains of 100 nm, whose walls scatter every phonon, it is 0.97 W/(m K), or 97% as much. Of the heat in those grains, tunnelling aside, half is carried below 42 cm⁻¹ and nine tenths below 332, and the lowest three branches carry 67%. With the bulk crystal's tunnelling, the conductivity within such a grain is 1.00 W/(m K) along a, 1.01 along b and 0.91 along c. Tunnelling isn't calculated again for the mean values without four-phonon scattering, with one isotope of each element and in grains, but is held at 0.69 W/(m K).", "By the fitted force constants, the lowest optical mode at Γ is 52 cm⁻¹, with 39% of its kinetic energy on O, 38% on Mo (26% on Mo1) and 23% on Zn (15% on Zn1); and the lowest mode of the waves that double the cell, at q = (0, 0, 1/2), is 34 cm⁻¹, moving the atoms mostly along a, with 40% of its kinetic energy on Mo (21% on Mo1 and 14% on Mo3), 30% on O and 30% on Zn (13% on Zn3 and 11% on Zn1). Under 40 cm⁻¹ the fit can be off by tens of cm⁻¹, and can hide a weak instability.", "At 600 K its phonons are strongly damped. Heat then also shifts their frequencies, which is left out, and can change the value by a third or more.", "A separate calculation of its harmonic spectrum, by frozen waves, found no imaginary mode at its own wavevectors."]}, "run_times": {"this_property": ["Drawing of randomly displaced supercells: 7 s on 4 vCPUs (AMD EPYC).", "r²SCAN single point, 146 runs: from 10 s (108 atoms, 2 k-points) to 65 s (180 atoms, 4 k-points) on 16 vCPUs (AMD EPYC), summing to 57 min.", "r²SCAN DFPT permittivity and Born charges with their ground state (36 atoms, 24 k-points, further k-points of its own for the field's response): 34 s on 16 vCPUs (AMD EPYC).", "phono3py and FourPhonon, phonon Boltzmann transport with three-phonon scattering and randomly sampled four-phonon processes, after a fit of force constants to given forces (36 atoms, 125 three-phonon q-points): 42 min on 32 vCPUs (AMD EPYC).", "Together these used 38 vCPU-hours."]}}